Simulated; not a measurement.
{"formula": "YMg3Cu8", "space_group": "R3m", "property": "electric field gradients and quadrupole couplings", "method": {"name": "r²SCAN", "program": "dft", "known_error": "In our tests on 74 crystals, 83 quadrupole couplings of various elements lay typically 10% from the measured ones, and within 25% four times in five, though small ones can be far off."}, "notes": ["The gradients are for atoms at rest. Vzz is the tensor's principal value of largest size. A coupling is the size of eQVzz/h, for the isotope's tabulated quadrupole moment Q (Stone, IAEA, INDC(NDS)-0833, 2021). A site's number counts its element's sites in the structure's order."], "caution": "Some of these results are doubtful; see the notes after them.", "values": {"sites": {"Y": {"Vzz_1e21_V_per_m2": -2.21, "asymmetry": 0.0}, "Mg1": {"Vzz_1e21_V_per_m2": -0.55, "asymmetry": 0.0, "isotope": "25Mg", "quadrupole_coupling_size_MHz": 2.63, "highest_NQR_line_MHz": 0.789}, "Mg2": {"Vzz_1e21_V_per_m2": 0.23, "asymmetry": 0.0, "isotope": "25Mg", "quadrupole_coupling_size_MHz": 1.1, "highest_NQR_line_MHz": 0.331}, "Mg3": {"Vzz_1e21_V_per_m2": 0.61, "asymmetry": 0.0, "isotope": "25Mg", "quadrupole_coupling_size_MHz": 2.95, "highest_NQR_line_MHz": 0.884}, "Cu1": {"Vzz_1e21_V_per_m2": -5.38, "asymmetry": 0.0, "Vzz_axis": "along c", "isotope": "63Cu", "quadrupole_coupling_size_MHz": 28.6, "highest_NQR_line_MHz": 14.3}, "Cu2": {"Vzz_1e21_V_per_m2": -4.77, "asymmetry": 0.0, "Vzz_axis": "along c", "isotope": "63Cu", "quadrupole_coupling_size_MHz": 25.4, "highest_NQR_line_MHz": 12.7}, "Cu3": {"Vzz_1e21_V_per_m2": -4.71, "asymmetry": 0.27, "Vzz_axis": "at 32° to its shortest bond (to Cu)", "isotope": "63Cu", "quadrupole_coupling_size_MHz": 25.1, "highest_NQR_line_MHz": 12.7}, "Cu4": {"Vzz_1e21_V_per_m2": -5.18, "asymmetry": 0.01, "Vzz_axis": "at 34° to its shortest bond (to Cu)", "isotope": "63Cu", "quadrupole_coupling_size_MHz": 27.6, "highest_NQR_line_MHz": 13.8}}}, "structure": {"cell": {"a": 4.975, "c": 24.713}, "sites": [["Y", "3a", 0, 0, 0], ["Mg", "3a", 0, 0, 0.1283], ["Mg", "3a", 0, 0, 0.4968], ["Mg", "3a", 0, 0, 0.6163], ["Cu", "3a", 0, 0, 0.3107], ["Cu", "3a", 0, 0, 0.8118], ["Cu", "9b", 0.1668, 0.8332, 0.3967], ["Cu", "9b", 0.1674, 0.8326, 0.8936]], "relaxed_in": "r²SCAN", "starting_structure": "a calculated one from the Alexandria database"}, "ground_state": {"method": "r²SCAN", "program": "dft", "energy_above_hull_meV_per_atom": 11, "magnetic_order": "none"}, "notes_on_the_results": {"notes": ["By Löwdin's projections, Cu1's d orbitals hold 9.76 electrons, and dxy + dx²−y² − (dxz + dyz)/2 − dz² is 0.00, with z along the axis of Vzz; Cu2's d orbitals hold 9.82 electrons, and dxy + dx²−y² − (dxz + dyz)/2 − dz² is +0.02, with z along the axis of Vzz; Cu4's d orbitals hold 9.80 electrons, and dxy + dx²−y² − (dxz + dyz)/2 − dz² is +0.01, with z along the axis of Vzz. These counts move charge from anions to cations, so they compare only between sites with like neighbours, and to about 0.03 electron. A positive imbalance makes Vzz more positive, but uneven p orbitals, which aren't counted, often outweigh it.", "At Y, Mg1, Mg2 and Mg3, a coarser mesh of k-points may change the gradient by up to a quarter, or by 0.04 × 10²¹ V/m² where it is small."]}, "run_times": {"this_property": ["r²SCAN single point with electric field gradients (12 atoms, 1,323 k-points): 30 s on 16 vCPUs (AMD EPYC).", "r²SCAN single point with electric field gradients (12 atoms, 500 k-points): 49 s on 4 vCPUs (AMD EPYC).", "r²SCAN single point (12 atoms, 500 k-points): 69 s on 4 vCPUs (AMD EPYC).", "Together these used 16 vCPU-minutes."]}}